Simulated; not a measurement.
{"formula": "BaLa2F8", "space_group": "C2/m", "property": "large polarons", "method": {"name": "r²SCAN, by Fröhlich's model and Feynman's solution of it, from the band masses, the Born charges and the vibrations at Γ", "program": "dft", "known_error": "In our tests on six simple semiconductors and halides, the electrons' coupling lay within 20% of the value that follows from measurements in five (listed by Devreese, arXiv:cond-mat/0004497) and was half of it in CuCl (whose measured phonon we took from memory), and holes, edges of d or f bands and compounds of Pb, Bi or Po weren't tested."}, "notes": ["Masses are in electron masses, at the polar phonons' energy from each band edge, and α is the Fröhlich coupling. The model leaves out short-range forces, which can trap a carrier whatever its α.", "Here k is in the reciprocal vectors of the cell that is given.", "The remaining notes are on the crystal's structure and ground state.", "The gap of a halide in r²SCAN is typically 25 to 35% too narrow, by our tests."], "structure": {"cell": {"a": 7.348, "b": 11.025, "c": 4.44, "beta": 101.82}, "sites": [["Ba", "2a", 0, 0, 0], ["La", "4h", 0, 0.323, 0.5], ["F", "4g", 0, 0.2447, 0], ["F", "4i", 0.377, 0, 0.2043], ["F", "8j", 0.1862, 0.1358, 0.5663]], "relaxed_in": "r²SCAN", "starting_structure": "a calculated one, made by putting other elements into a structure from the Materials Project or the Crystallography Open Database and relaxing it with the learned potential PET-OMat"}, "values": {"electron_frohlich_coupling": 41.7, "electron_polaron_binding_meV": null, "electron_polaron_mass_m_e": null, "hole_frohlich_coupling": 13.7, "hole_polaron_binding_meV": null, "hole_polaron_mass_m_e": null, "mean_longitudinal_polar_phonon_meV": 36}, "ground_state": {"method": "r²SCAN", "program": "dft", "energy_above_hull_meV_per_atom": 39, "magnetic_order": "none"}, "notes_on_the_results": {"notes": ["ε∞ is 2.50 and ε₀ is 20.2, and 1/ε∞ − 1/ε₀, as a mean over directions, is 0.342. The longitudinal polar modes that screen most lie between 7 and 56 meV. One mean stands for them only roughly.", "Electrons, at the zone-boundary point k = (0, 1, 0): the conductivity mass is 81, and α uses ⟨√m⟩² = 35. Summed over the polar modes, α is 41.73, and with a mean phonon of 36 meV the length √(ħ/2mω) is 1.7 Å. The polaron is bound by 6760 meV, and its mass is 5100000. The polaron's binding and mass count as no value, since so strongly coupled a carrier may well trap itself and hop, which a large polaron's model doesn't describe. Many carriers would lie further from the edge than the band was followed, so the conductivity mass and the polaron's mass are rough.", "Holes, at a point near k = (0, 0.44, 0): the conductivity mass is 2.0, and α uses ⟨√m⟩² = 3.7. Summed over the polar modes, α is 13.71, and with a mean phonon of 36 meV the length √(ħ/2mω) is 5.4 Å. The polaron is bound by 812 meV, and its mass is 2900. With the band's anisotropy, the coupling adds to the polaron's mass, to first order, as α = 22.14 would in a round band. By direction and band, the masses run from about 0.77 to 53 or more, so one mass stands for them only roughly. The polaron's binding and mass count as no value, since so strongly coupled a carrier may well trap itself and hop, which a large polaron's model doesn't describe.", "Each band within 0.12 eV of an edge is calculated out to 0.4 Å⁻¹ from it, and interpolated smoothly between the calculated directions. The conductivity mass is from the carriers' mean squared speed in those bands, by Boltzmann's weights. Their kT is set to two fifths of the phonons' energy, so that a parabolic band's current would be carried at that energy.", "For the coupling and the range of masses, a band is taken as a parabola in each direction, which understates α and the polaron's mass where it flattens further out. Where it doesn't reach the phonons' energy, the parabola is fitted where it comes nearest to that, and is rough. In the coupling, a split-off band counts by its Boltzmann factor at 300 K, or is left out if it's over 0.04 eV away and flat in some direction. A polaron's mass is the conductivity mass times the factor that Feynman's whole solution gives for the ellipsoid that best fits its band."]}, "run_times": {"this_property": ["r²SCAN DFPT Γ-point phonons, permittivity and Born charges with their ground state (11 atoms, 54 k-points, further k-points of its own for the field's response): 40 s on 4 vCPUs (Intel Xeon 6975P-C).", "r²SCAN single point with band energies, 2 runs (11 atoms, 54 k-points): 7 s (bands at 105 k-points) and 8 s (bands at 197 k-points) on 16 vCPUs (AMD EPYC).", "r²SCAN single point with band energies (11 atoms, 54 k-points, bands at 1 k-point): 9 s on 4 vCPUs (AMD EPYC).", "Together these used 7.3 vCPU-minutes."]}}